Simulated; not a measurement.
{"formula": "Ca3Sn2", "space_group": "P4_32_12", "property": "electric field gradients and quadrupole couplings", "method": {"name": "r²SCAN", "program": "dft", "known_error": "In our tests on 74 crystals, 83 quadrupole couplings of various elements lay typically 10% from the measured ones, and within 25% four times in five, though small ones can be far off."}, "notes": ["The gradients are for atoms at rest. Vzz is the tensor's principal value of largest size. A coupling is the size of eQVzz/h, for the isotope's tabulated quadrupole moment Q (Stone, IAEA, INDC(NDS)-0833, 2021). A site's number counts its element's sites in the structure's order.", "Spin–orbit coupling is left out, which can move the gradients at and beside Sn. In our tests it moved some heavy elements' by next to nothing, and Bi's in Bi₂Se₃ by over half."], "caution": "Some of these results are doubtful; see the notes after them.", "values": {"sites": {"Ca1": {"Vzz_1e21_V_per_m2": -2.38, "asymmetry": 0.95, "Vzz_axis": "at 19° to its shortest bond (to Sn)", "isotope": "43Ca", "quadrupole_coupling_size_MHz": 2.35, "highest_NQR_line_MHz": 0.455}, "Ca2": {"Vzz_1e21_V_per_m2": 2.01, "asymmetry": 0.81, "Vzz_axis": "at 73° to its shortest bond (to Sn)", "isotope": "43Ca", "quadrupole_coupling_size_MHz": 1.98, "highest_NQR_line_MHz": 0.395}, "Sn": {"Vzz_1e21_V_per_m2": 16.7, "asymmetry": 0.19}}}, "structure": {"cell": {"a": 6.118, "c": 16.172}, "sites": [["Ca", "4a", 0.1708, 0.1708, 0], ["Ca", "8b", 0.0957, 0.3489, 0.3875], ["Sn", "8b", 0.0978, 0.1861, 0.8009]], "relaxed_in": "r²SCAN", "starting_structure": "a guess, made by putting other elements into another crystal's structure, and relaxing or resizing it with learned potentials"}, "ground_state": {"method": "r²SCAN", "program": "dft", "energy_above_hull_meV_per_atom": 30, "magnetic_order": "none"}, "notes_on_the_results": {"notes": ["Where the asymmetry is near 1, Vzz's sign and axis say little.", "The remaining notes are on the crystal's structure and ground state.", "In r²SCAN, a gap as narrow as this crystal's is often half the real one, or less."]}, "run_times": {"this_property": ["r²SCAN single point with electric field gradients (20 atoms, 72 k-points): 59 s on 4 vCPUs (Intel Xeon)."]}}